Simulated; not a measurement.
{"formula": "SrCu2O2", "space_group": "I4_1/amd", "property": "the band gap as a Kohn–Sham gap plus an explicit derivative discontinuity", "method": {"name": "the GLLB-SC potential, starting from the crystal as relaxed in r²SCAN", "program": "GPAW 26.7.0", "run_in": "GLLB-SC", "in_general": "Kuisma and colleagues' potential (2010) models exact exchange, and jumps when an electron is added. It runs self-consistently on the ground state's structure, in any antiferromagnetic order, without spin–orbit coupling. Against measured gaps (Tran and Blaha's list, 2017), at measured cells, ours err by 0.35 eV without bias for 29 common s–p semiconductors. They average 0.8 eV too high for 19 wide-gap insulators, and 0.9 too low for four copper(I) compounds. GPAW gives the levels and the discontinuity, and our own scripts find the band edges. Any check in JDFTx uses pseudopotentials from an atomic solver of our own, since it can't read GPAW's files."}, "values": {"band_gap_in_GLLB-SC_in_eV": 3.45, "excess_of_the_least_direct_gap_over_the_band_gap_in_GLLB-SC_in_eV": 0}, "structure": {"origin_choice": 2, "cell": {"a": 5.459, "c": 9.795}, "sites": [["Sr", "4a", 0, 0.75, 0.125], ["Cu", "8d", 0, 0, 0.5], ["O", "8e", 0, 0.25, 0.1251]], "relaxed_in": "r²SCAN", "starting_structure": "a calculated one from the Materials Project"}, "notes_on_the_results": {"notes": ["Band gap in GLLB-SC, by GPAW, on the structure that r²SCAN gave: 3.45 eV, direct, at Γ.", "The Kohn–Sham levels lie 2.53 eV apart, and the derivative discontinuity raises the empty ones by 0.92 eV.", "Band gap in r²SCAN itself, by our DFT code in the ground state: 2.12 eV, direct, at Γ."]}, "run_times": {"this_calculation": ["GPAW, GLLB-SC ground state and band-edge search (10 atoms, 75 k-points): 2.0 min on 16 vCPUs (AMD EPYC)."]}}